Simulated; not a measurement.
{"material": "Ti₂AlC on GaN(10-10)", "family": "contacts to nitride semiconductors", "design": {"semiconductor": "GaN", "face": "(10-10)", "contact": "Ti2AlC"}, "name": "Ti₂AlC on GaN(10-10)", "semiconductor": "GaN", "semiconductor_face": "(10-10)", "contact": "Ti2AlC", "contact_structure": "MAX phase", "contact_space_group": "P6_3/mmc", "spin": "none, so any magnetic order is left out", "terminating_element": null, "segregated_element": null, "method": "Periodic cells of alternating semiconductor and contact, each with two interfaces and its own orientation of the contact, which takes the strain. The learned potential PET-MAD chose each cell's endings and arrangement. Our DFT code then relaxed all but the semiconductor's middle in r²SCAN (PAW, 480 eV). A barrier joins r²SCAN's Fermi level to the bulk's HSE06 band edges through the electrostatic potential in that middle, with spin–orbit coupling in the valence edge. It and the interface energy are means of the cell's two interfaces. The interface energy is against the bulk semiconductor and the strained contact, whose strain energy is the learned potential's, at the chemical potentials given, which are in the middle of any range that is left free, and against the pure element for any added atoms. That with no reservoir has each cell at the potentials that favour it least, of those that the two crystals allow. A relaxation has settled once its forces are under 0.12 eV/Å and the next step promises under 0.03 eV, or once they are under 0.35 eV/Å and two steps have gained under 0.03 eV.", "check_against_measurements": {"summary": "This method failed its comparison with measurements on such contacts. Against published electron barriers of 13 contacts on GaN and AlN, it was 1.16 eV off (root mean square), though studies of n-type and p-type layers differ by more than that among themselves. Within one study, the difference between two contacts was 1.00 eV off, which is worse than the 0.42 eV of predicting none. AlGaN₂, BN, most compounds and interface energies are unchecked. That comparison came before the search was made to favour stoichiometric faces, and a rerun of most of its cases was still worse than predicting none. The calculated gaps of GaN and AlN are 3.15 and 5.61 eV, against a measured 3.43 (Liu et al., MRS Proceedings) and 6.02 (Physical Review B 82, 075208, 2010). So these values are this method's, and aren't known to be a real contact's.", "properties": {}}, "notes": ["every interface is clean and at 0 K; the search lets the outer 3 to 4 Å of each crystal mix, which for a reactive metal can take up most or all of the contact, as that may be only 11 Å thick", "the search is short and can miss the lowest arrangement, and the barriers have no image lowering or band bending", "the k-mesh is shifted to leave out the zone's centre, so states at a band's very edge aren't sampled; a negative barrier means that the Fermi level lies in the band, and its size is rough", "VASP supplied the band edges' small steps from the k-mesh to the true extrema, and the spin–orbit shift", "in choosing the cells, any more or less N than a stoichiometric face has was priced at whichever end of the semiconductor's range of chemical potentials favours it least"], "caution": "Some of these results are doubtful; see the notes after them.", "electron_barrier_eV": 0.78, "hole_barrier_eV": 2.37, "hse06_band_gap_eV": 3.15, "interface_energy_J_per_m2": -0.15, "interface_energy_with_no_reservoir_J_per_m2": 1.08, "values_are": "means over the cells", "cells_without_a_result": 0, "barrier_standard_error_eV": 0.27, "barrier_standard_error_is": "from the 0.27 eV by which such a contact's cells usually scatter", "chemical_potentials_against_the_elements_eV": {"Ga": -0.65, "N": -0.65, "Ti": -0.55, "Al": -1.1, "C": -1.1}, "cells": [{"contact_face": "(0001)", "contact_strains_percent": [4.4, -1.8], "area_angstrom2": 33.1, "formula": "C12Al8Ga28N29Ti24", "electron_barrier_eV": 0.78, "hole_barrier_eV": 2.37, "interface_energy_J_per_m2": -0.15, "k_mesh": [6, 6, 1], "largest_force_eV_per_angstrom": 0.062, "relaxation_settled": true, "thickest_mixed_layer_angstrom": 0.0, "contact_atoms": 44, "contact_atoms_over_3.6_angstrom_from_the_semiconductors": 27, "structure_from_the_learned_potential": {"lattice_angstrom": [[3.188, 5.194, 0.0], [-3.188, 5.194, 0.0], [-0.004, 3.313, 37.697]], "species": ["Ti", "Ti", "Ti", "Ti", "C", "C", "C", "C", "Ti", "Ti", "Ti", "Ti", "N", "N", "N", "Ga", "Ga", "Ga", "Ga", "N", "N", "N", "N", "Ga", "Ga", "Ga", "N", "Ga", "N", "Ga", "N", "Ga", "N", "Ga", "N", "Ga", "N", "Ga", "N", "Ga", "N", "Ga", "N", "Ga", "N", "Ga", "N", "Ga", "N", "Ga", "N", "Ga", "N", "Ga", "N", "Ga", "N", "Ga", "Ga", "N", "N", "N", "N", "Ga", "Ga", "Ga", "Ga", "N", "N", "Ti", "Ti", "Ti", "Ti", "C", "C", "C", "C", "Ti", "Ti", "Ti", "Ti", "Al", "Al", "Al", "Al", "Ti", "Ti", "Ti", "Ti", "C", "C", "C", "C", "Ti", "Ti", "Ti", "Ti", "Al", "Al", "Al", "Al"], "cartesian_positions_angstrom": [[-1.598, 3.278, -13.205], [0.009, 5.91, -13.19], [-0.018, 0.716, -13.19], [1.59, 3.292, -13.153], [-1.598, 5.055, -12.11], [-0.008, 2.448, -12.068], [0.001, 7.642, -12.067], [1.591, 5.019, -12.056], [-0.136, 4.265, -10.864], [0.132, 9.459, -10.862], [-1.597, 6.747, -10.843], [1.591, 6.689, -10.834], [-1.598, 3.28, -9.724], [0.023, 5.85, -9.446], [-0.024, 0.658, -9.446], [0.077, 2.548, -8.949], [-0.08, 7.74, -8.944], [0.002, 10.393, -7.489], [-0.001, 5.199, -7.489], [0.015, 3.258, -7.222], [-0.015, 8.452, -7.22], [-1.594, 5.832, -6.529], [1.594, 5.834, -6.528], [1.595, 7.782, -6.376], [-1.594, 7.781, -6.34], [1.594, 5.205, -4.623], [1.594, 3.249, -4.56], [-1.594, 5.198, -4.623], [-1.594, 3.243, -4.579], [0.0, 2.599, -3.682], [0.0, 0.642, -3.682], [0.0, 7.792, -3.682], [0.0, 5.836, -3.682], [0.0, 0.002, -1.841], [0.0, 8.433, -1.841], [0.0, 5.196, -1.841], [0.0, 3.239, -1.841], [1.594, 2.599, -0.92], [-1.594, 5.836, -0.92], [-1.594, 2.599, -0.92], [1.594, 5.836, -0.92], [-1.594, 5.196, 0.92], [-1.594, 3.239, 0.92], [1.594, 5.196, 0.92], [1.594, 3.239, 0.92], [0.0, 7.792, 1.841], [0.0, 5.836, 1.841], [0.0, 2.599, 1.841], [0.0, 0.642, 1.841], [0.0, 5.196, 3.682], [0.0, 3.239, 3.682], [0.0, 0.002, 3.682], [0.0, 8.433, 3.682], [-1.594, 2.6, 4.62], [1.594, 5.842, 4.561], [1.595, 2.6, 4.62], [-1.595, 5.842, 4.561], [-1.594, 5.191, 6.358], [1.595, 5.191, 6.358], [1.595, 3.258, 6.548], [-1.593, 3.258, 6.548], [0.0, 5.882, 7.152], [0.0, 0.688, 7.152], [0.002, 7.817, 7.463], [0.002, 2.623, 7.463], [-0.002, 5.578, 8.993], [-0.002, 0.384, 8.993], [0.001, 7.561, 9.507], [0.001, 2.367, 9.507], [1.591, 6.694, 10.816], [-1.598, 6.694, 10.816], [-0.003, 9.09, 10.866], [-0.003, 3.896, 10.866], [-1.598, 3.164, 12.042], [1.59, 3.164, 12.042], [-0.004, 0.568, 12.045], [-0.004, 5.762, 12.045], [-1.599, 4.919, 13.135], [1.59, 4.92, 13.135], [-0.005, 2.292, 13.174], [-0.005, 7.486, 13.174], [-0.006, 9.254, 15.43], [1.589, 6.65, 15.431], [-1.6, 6.65, 15.431], [-0.006, 4.06, 15.43], [-0.004, 7.496, 17.697], [1.591, 4.899, 17.7], [-1.598, 4.9, 17.701], [-0.003, 2.302, 17.697], [1.591, 3.158, 18.835], [-0.004, 5.756, 18.835], [-0.003, 0.562, 18.835], [-1.598, 3.159, 18.834], [-0.003, 9.21, 19.973], [1.591, 6.614, 19.97], [-1.598, 6.614, 19.975], [-0.003, 4.017, 19.973], [0.004, 7.461, 22.244], [1.587, 4.873, 22.246], [-1.602, 4.862, 22.24], [-0.018, 2.267, 22.244]]}, "structure_relaxed_in_r2scan": {"lattice_angstrom": [[3.188, 5.194, 0.0], [-3.188, 5.194, 0.0], [-0.002, 3.336, 37.668]], "species": ["Ti", "Ti", "Ti", "Ti", "C", "C", "C", "C", "Ti", "Ti", "Ti", "Ti", "N", "N", "N", "Ga", "Ga", "Ga", "Ga", "N", "N", "N", "N", "Ga", "Ga", "Ga", "N", "Ga", "N", "Ga", "N", "Ga", "N", "Ga", "N", "Ga", "N", "Ga", "N", "Ga", "N", "Ga", "N", "Ga", "N", "Ga", "N", "Ga", "N", "Ga", "N", "Ga", "N", "Ga", "N", "Ga", "N", "Ga", "Ga", "N", "N", "N", "N", "Ga", "Ga", "Ga", "Ga", "N", "N", "Ti", "Ti", "Ti", "Ti", "C", "C", "C", "C", "Ti", "Ti", "Ti", "Ti", "Al", "Al", "Al", "Al", "Ti", "Ti", "Ti", "Ti", "C", "C", "C", "C", "Ti", "Ti", "Ti", "Ti", "Al", "Al", "Al", "Al"], "cartesian_positions_angstrom": [[-1.595, 3.259, -13.196], [0.013, 5.896, -13.182], [-0.015, 0.702, -13.182], [1.593, 3.272, -13.118], [-1.595, 5.024, -12.082], [-0.003, 2.425, -12.044], [0.0, 7.619, -12.044], [1.593, 5.006, -12.035], [-0.134, 4.238, -10.865], [0.132, 9.432, -10.865], [-1.595, 6.693, -10.833], [1.593, 6.683, -10.806], [-1.595, 3.26, -9.708], [0.018, 5.844, -9.425], [-0.019, 0.65, -9.425], [0.101, 2.549, -8.938], [-0.103, 7.743, -8.937], [-0.003, 10.407, -7.502], [0.002, 5.213, -7.502], [0.018, 3.275, -7.205], [-0.019, 8.469, -7.205], [-1.595, 5.842, -6.517], [1.594, 5.85, -6.517], [1.594, 7.798, -6.383], [-1.595, 7.793, -6.336], [1.594, 5.21, -4.634], [1.594, 3.256, -4.546], [-1.594, 5.198, -4.633], [-1.594, 3.246, -4.569], [0.0, 2.599, -3.682], [0.0, 0.642, -3.682], [0.0, 7.792, -3.682], [0.0, 5.836, -3.682], [0.0, 0.002, -1.841], [0.0, 8.433, -1.841], [0.0, 5.196, -1.841], [0.0, 3.239, -1.841], [1.594, 2.599, -0.92], [-1.594, 5.836, -0.92], [-1.594, 2.599, -0.92], [1.594, 5.836, -0.92], [-1.594, 5.196, 0.92], [-1.594, 3.239, 0.92], [1.594, 5.196, 0.92], [1.594, 3.239, 0.92], [0.0, 7.792, 1.841], [0.0, 5.836, 1.841], [0.0, 2.599, 1.841], [0.0, 0.642, 1.841], [0.0, 5.196, 3.682], [0.0, 3.239, 3.682], [0.0, 0.002, 3.682], [0.0, 8.433, 3.682], [-1.594, 2.6, 4.629], [1.594, 5.846, 4.548], [1.594, 2.6, 4.629], [-1.594, 5.846, 4.548], [-1.595, 5.197, 6.356], [1.594, 5.197, 6.355], [1.594, 3.264, 6.531], [-1.595, 3.264, 6.531], [-0.001, 5.89, 7.135], [-0.001, 0.697, 7.135], [-0.001, 7.822, 7.468], [-0.001, 2.628, 7.468], [-0.002, 5.586, 8.992], [-0.002, 0.393, 8.992], [-0.002, 7.569, 9.499], [-0.002, 2.375, 9.499], [1.592, 6.695, 10.829], [-1.596, 6.696, 10.828], [-0.003, 9.086, 10.876], [-0.002, 3.892, 10.876], [-1.597, 3.156, 12.038], [1.592, 3.156, 12.039], [-0.002, 0.563, 12.033], [-0.003, 5.757, 12.033], [-1.597, 4.913, 13.124], [1.592, 4.912, 13.124], [-0.003, 2.276, 13.186], [-0.002, 7.469, 13.186], [-0.002, 9.285, 15.413], [1.591, 6.672, 15.427], [-1.597, 6.672, 15.427], [-0.004, 4.091, 15.413], [-0.004, 7.492, 17.685], [1.591, 4.894, 17.69], [-1.598, 4.896, 17.691], [-0.002, 2.298, 17.685], [1.591, 3.157, 18.829], [-0.004, 5.755, 18.828], [-0.002, 0.561, 18.828], [-1.598, 3.157, 18.825], [-0.002, 9.21, 19.966], [1.591, 6.615, 19.96], [-1.598, 6.615, 19.969], [-0.005, 4.016, 19.966], [0.012, 7.42, 22.242], [1.591, 4.831, 22.24], [-1.598, 4.83, 22.229], [-0.019, 2.226, 22.242]]}}], "notes_on_the_results": {"notes": ["a negative interface energy may mean that the two crystals gain by reacting, or may come from where a free chemical potential was put in its range. The barrier is that of the arrangements found, and another search could give a different one", "the search could add or remove atoms at the chemical potentials given, as if from a reservoir, and the interface energy includes what that gained; had the two crystals been their only source, with pure elements left over, the same cells would give 1.08 J/m², or less if those elements reacted in turn"]}, "run_times": ["structure search with the learned potential PET-MAD (101 atoms): 478 s on 16 vCPUs (AMD EPYC).", "r²SCAN relaxation in our DFT code (101 atoms): 320 s on 16 vCPUs (Intel Xeon).", "r²SCAN single point in our DFT code (101 atoms): 378 s on 16 vCPUs (AMD EPYC)."]}